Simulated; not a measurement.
{"formula": "Ce5C2Cl9", "space_group": "P-1", "property": "orbital make-up of the electronic states", "method": {"name": "r²SCAN+U (U = 1 eV on Ce), with Löwdin's projections of the states", "program": "dft", "known_error": "We haven't tested it with a U on an f shell, and without a U another choice of orbitals often changes a share by 10 to 60% of itself, and typically moves a centre by 0.1 eV, or by 0.3 for an early metal's d and 0.7 for a metal's p."}, "notes": ["The DFT code projects the states on free atoms' orbitals, made orthogonal by Löwdin's method, and our own script averages over energy, so counts and shares are approximate.", "A shell's centre is the mean energy of the middle 80% of its filled states, over all its element's atoms, and its marks are the means around their 10% and 90% points. Its count includes its share of the bonds, so a formally empty shell has one too.", "Energies are from the valence-band top, and states are counted down to −12 eV, or −17 for Ce 5d, C 2p and Cl 3p. A shell may have gaps between its marks, so its centre is a mean and needn't be a level. Weight in a distant band can pull a mark far out, and the centre too.", "The U lowers the filled states of the shell that it acts on and raises the empty ones, so these figures depend on its size.", "The shares of the highest filled and the lowest empty state are means over any states that are degenerate with them. Those within 0.3 eV can differ, since a flatter band nearby can outweigh that state.", "The rest of the states lies in shells that aren't named, such as most elements' outer s, or in no orbital, as between the atoms. Most metals' empty p shells aren't projected on, so their neighbours' counts and shares take in part of that weight.", "The d shell of Ce is wide enough to take in part of the neighbours' states, so its weight in the filled states can be too high.", "These states are calculated without spin–orbit coupling, which would split Ce 4f.", "The remaining notes are on the crystal's structure and ground state.", "In our tests on UO₂, CeO₂ and CeF₃, the gap in r²SCAN+U was about 1 to 3 eV too narrow (against the measured gaps in Chen and Kaltsoyannis, J. Phys. Chem. C 126, 11426, 2022; Lukens et al., Chemical Science, 2023; and Itoh et al., Journal of Luminescence, 2009).", "r²SCAN+U can choose the wrong magnetic order, or give one to a crystal that really has none."], "caution": "The crystal's structure or ground state is in some doubt; see the notes after the results.", "values": {"filled_shells": {"Ce 5d": {"electrons_per_atom": 1.6, "centre_eV": null, "lower_mark_eV": null, "upper_mark_eV": -0.1}, "Ce 4f": {"electrons_per_atom": 1.2, "centre_eV": -0.34, "lower_mark_eV": -2.0, "upper_mark_eV": -0.1}, "C 2p": {"electrons_per_atom": 3.0, "centre_eV": -2.37, "lower_mark_eV": null, "upper_mark_eV": -0.1}, "Cl 3p": {"electrons_per_atom": 5.4, "centre_eV": -4.4, "lower_mark_eV": -5.5, "upper_mark_eV": -3.3}}, "shares_within_0.3_eV_of_the_valence_band_top_percent": {"Ce 4f": 44, "Ce 5d": 29, "C 2p": 22, "Cl 3p": 3, "the rest": 2}, "shares_within_0.3_eV_of_the_conduction_band_bottom_percent": {"Ce 4f": 94, "Ce 5d": 5, "Cl 3p": 1, "the rest": 1}, "shares_of_the_highest_filled_state_percent": {"Ce 5d": 35, "C 2p": 31, "Ce 4f": 27, "Cl 3p": 5, "the rest": 2}, "shares_of_the_lowest_empty_state_percent": {"Ce 4f": 85, "Ce 5d": 13, "Cl 3p": 1, "the rest": 2}, "other_spins_edge_below_the_valence_band_top_eV": 0.01, "other_spins_edge_above_the_conduction_band_bottom_eV": 0.02, "top_and_bottom_have_opposite_spins": false}, "structure": {"cell": {"a": 8.673, "b": 8.816, "c": 11.936, "alpha": 90.64, "beta": 84.64, "gamma": 120.97}, "sites": [["Ce", "2i", 0.1131, 0.2942, 0.5069], ["Ce", "2i", 0.1526, 0.7337, 0.7414], ["Ce", "2i", 0.1932, 0.3965, 0.9932], ["Ce", "2i", 0.2099, 0.1122, 0.2166], ["Ce", "2i", 0.3937, 0.6288, 0.2699], ["C", "2i", 0.1413, 0.3274, 0.3105], ["C", "2i", 0.1608, 0.3575, 0.188], ["Cl", "1a", 0, 0, 0], ["Cl", "1h", 0.5, 0.5, 0.5], ["Cl", "2i", 0.0303, 0.6586, 0.2579], ["Cl", "2i", 0.1926, 0.1053, 0.7231], ["Cl", "2i", 0.1792, 0.7197, -0.0224], ["Cl", "2i", 0.226, 0.6743, 0.5046], ["Cl", "2i", 0.2166, 0.0415, 0.4479], ["Cl", "2i", 0.4185, 0.5785, 0.7701], ["Cl", "2i", 0.4534, 0.2841, -0.0305], ["Cl", "2i", 0.4742, 0.9894, 0.2299]], "relaxed_in": "r²SCAN+U (U = 1 eV on Ce)", "starting_structure": "a calculated one from the Materials Project"}, "ground_state": {"method": "r²SCAN+U", "program": "dft", "energy_above_hull_meV_per_atom": 0, "magnetic_order": "ferrimagnetic", "kind_of_order_is_decided_in_this_method": false}, "notes_on_the_results": {"notes": ["Part of Ce 5d lies far down, among the s bands, which pull its lower mark down to −11.6 eV, and can pull its centre too, which comes out at −3.97 eV, so neither is given as a value.", "Part of C 2p lies far down, among the s bands, which pull its lower mark down to −7.0 eV, so that isn't given as a value.", "The remaining notes are on the crystal's structure and ground state.", "The crystal's relaxation moved far from the starting structure.", "The magnetic order is undecided, since the lowest states are too close to rank with confidence.", "The electrons with a U may settle in several states, and this is the lowest that a search found in this cell."]}, "run_times": {"this_property": ["r²SCAN+U single point with density of states (32 atoms, 48 k-points, 320-point k-mesh for the density of states, spin-polarised): 33 min on 16 vCPUs (AMD EPYC)."]}}